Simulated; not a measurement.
{"formula": "InVO2", "space_group": "C2/m", "property": "plasma frequency and Fermi velocity", "method": {"name": "r²SCAN+U (U = 1 eV on V)", "program": "The DFT code and BoltzTraP2 26.3.1", "known_error": "In our tests on 28 metals, its plasma frequencies missed the measured ones by 13% in the median and were mostly too high, most of all in the magnets Fe and FeSn, at 1.7 and 2.6 times the measured."}, "notes": ["BoltzTraP2 interpolated the bands from 12721 irreducible k-points. The sums over the Fermi surface are at 300 K, without spin–orbit coupling. The plasma frequency is Drude's, unscreened. All electrons are taken to have one mean free path λ, which isn't calculated. Correlations that make electrons heavier are left out.", "These figures depend on the U, and this method can leave a real Mott insulator metallic.", "These are the figures of the magnetic order that is given, and can change much with that order.", "The remaining notes are on the crystal's structure and ground state.", "r²SCAN+U can choose the wrong magnetic order, or give one to a crystal that really has none.", "With a U, an order of the d orbitals can distort a crystal far more than it really does."], "caution": "The crystal's structure or ground state is in some doubt; see the notes after the results.", "structure": {"cell": {"a": 5.282, "b": 2.987, "c": 6.779, "beta": 103.67}, "sites": [["In", "2a", 0, 0, 0], ["V", "2d", 0, 0.5, 0.5], ["O", "4i", 0.1122, 0, 0.3421]], "relaxed_in": "r²SCAN+U (U = 1 eV on V)", "starting_structure": "a calculated one from the Alexandria database"}, "values": {"plasma_frequency_eV": 1.67, "rms_fermi_velocity_1e5_m_per_s": 5.29, "resistivity_times_mean_free_path_1e-16_ohm_m2": 109, "lowest_plasma_frequency_eV": 0.49, "highest_plasma_frequency_eV": 2.29, "resistivity_times_mean_free_path_along_best_axis_1e-16_ohm_m2": 57.9, "resistivity_times_mean_free_path_along_worst_axis_1e-16_ohm_m2": 726}, "ground_state": {"method": "r²SCAN+U", "program": "dft", "energy_above_hull_meV_per_atom": 47, "magnetic_order": "antiferromagnetic", "kind_of_order_is_decided_in_this_method": false}, "notes_on_the_results": {"notes": ["The plasma frequency is 2.29 eV at 5° from a, 1.69 along b and 0.49 at 5° from the normal to the ab plane, with a root mean square of 1.67.", "The resistivity times λ is 57.9 × 10⁻¹⁶ Ω m² at 5° from a, 114 along b and 726 at 5° from the normal to the ab plane, with a harmonic mean of 109.", "The remaining notes are on the crystal's structure and ground state.", "The crystal's relaxation began in space group R-3m with 4 atoms in the primitive cell, and didn't keep that symmetry.", "The magnetic order is undecided, since the states that were compared may fill their orbitals differently.", "Against the structure on which the magnetic orders were first compared, the lowest one's relaxation strains the crystal by up to 1.8%.", "The crystal comes out as a metal with its U, which suits insulators: a U favours moments, and an order of charges or orbitals that would open a gap can be missed."]}, "run_times": {"this_property": ["r²SCAN+U single point with band energies, 22 runs (8 atoms, 864 k-points, spin-polarised): from 11 s (bands at 205 k-points) to 81 s (bands at 1,127 k-points) on 16 vCPUs, summing to 11 min.", "BoltzTraP2, band interpolation and Boltzmann transport, 3 runs (8 atoms, 8 bands): from 7 s (205 irreducible k-points) to 17 s (1,574 irreducible k-points) on 4 vCPUs (AMD EPYC), summing to 32 s.", "BoltzTraP2, band interpolation and Boltzmann transport, 2 runs (8 atoms, 8 bands): 49 s (4,508 irreducible k-points) and 8.2 min (12,721 irreducible k-points) on 32 vCPUs (Intel Xeon).", "Together these used 7.7 vCPU-hours."]}}